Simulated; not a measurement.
{"series": "Wet etching of Si(OH)₂F–OSiH₃, with 6 further water molecules", "what_changes": "the etchant", "about": "These values are gathered from the members' own records, and the series may have further members that aren't given here. A pair of members is compared in the methods that have both. The methods disagree on it if two put it in opposite orders, each by more than any stated margin, and it's otherwise too close to tell if one is within that margin. Signs are counted likewise. A percentage is null where the mean size is within the margin. Agreement between methods doesn't show that they're right.", "quantities": [{"quantity": "the free-energy barrier at 25 °C, in kJ/mol, as the largest rise from the separate reactants, their complex or an intermediate", "methods_and_checks": ["Each cluster is a free molecule, whose name gives the bond that breaks after a dash, or as atoms 1 and 2 of its SMILES, and one step's rate isn't a film's etch rate. The functionals' values are def2-TZVPD single points by PySCF 2.15.1, in SMD water unless another continuum is named, on B3LYP-D4's structures, which a learned potential proposed, and with B3LYP-D4's vibrations. Any CCSD(T) is Psi4 1.11's DLPNO, with MP2's correction to the basis limit and ωB97M-V's solvation. The separate reactants are the cluster alone, and the etchant with its waters, each at 1 mol/L but for water, which is pure. Every method's barrier is along the path whose top is the lowest found by ωB97M-V, though it may start from a minimum beside that path, and every method's highest free energy is on that same path, which needn't be the lowest by the other methods. These calculations missed their check against measurements. ωB97M-V's barriers are 13 kJ/mol (17%) off on average for molecules in water, and order 49 of 53 clearly different pairs rightly, but its differences are about as far off as the measured ones are large. Against films' etch rates it's 27 kJ/mol (30%) off for Si, Ge and their compounds, and 44 (54%) too low for metals' oxides. It orders only 24 of 35 clear pairs of films rightly, and wrongly makes nitride faster than silica in dilute HF, and Ge slower than Si in H₂O₂.", {"for": ["OH⁻", "H₃O⁺ (hydrolysis)"], "about": "Water's own path also runs in such a bath, so a barrier above water's doesn't mean that this etchant slows the step."}, {"for": ["H₃O⁺ (hydrolysis)"], "about": "H₃O⁺ has to stay beside the bond, and one of its own few waters attacks, so its barrier is probably higher than in a bath. "}], "members": [{"member": "water", "note": "Associative.", "ωB97M-V": 48.0, "PBE0-D3(BJ)": 48.2, "r²SCAN-D4": 42.2, "LC-ωPBE-D3(BJ)": 48.3, "ωB97M-V in C-PCM": 54.8}, {"member": "OH⁻", "note": "Associative.", "ωB97M-V": 58.7, "PBE0-D3(BJ)": 59.1, "r²SCAN-D4": 51.3, "LC-ωPBE-D3(BJ)": 57.4, "ωB97M-V in C-PCM": 57.0}, {"member": "H₃O⁺ (hydrolysis)", "note": "Associative.", "PBE0-D3(BJ)": 68.4, "r²SCAN-D4": 61.1, "LC-ωPBE-D3(BJ)": 75.8, "ωB97M-V in C-PCM": 83.2}, {"member": "HF", "note": "Associative.", "ωB97M-V": 33.9, "PBE0-D3(BJ)": 39.8, "r²SCAN-D4": 32.4, "LC-ωPBE-D3(BJ)": 42.4, "ωB97M-V in C-PCM": 45.6}, {"member": "F⁻", "note": "Associative.", "ωB97M-V": 75.2, "PBE0-D3(BJ)": 66.5, "r²SCAN-D4": 57.0, "LC-ωPBE-D3(BJ)": 85.9, "ωB97M-V in C-PCM": 59.4}, {"member": "HF₂⁻", "note": "Associative.", "ωB97M-V": 37.1, "PBE0-D3(BJ)": 37.5, "r²SCAN-D4": 29.7, "LC-ωPBE-D3(BJ)": 38.5, "ωB97M-V in C-PCM": 42.9}, {"member": "H₃PO₄", "note": "Associative.", "ωB97M-V": 63.0, "PBE0-D3(BJ)": 60.8, "r²SCAN-D4": 55.9, "LC-ωPBE-D3(BJ)": 62.5, "ωB97M-V in C-PCM": 71.7}]}, {"quantity": "the path's highest free energy above the separate reactants at 25 °C, in kJ/mol", "methods_and_checks": ["Each cluster is a free molecule, whose name gives the bond that breaks after a dash, or as atoms 1 and 2 of its SMILES, and one step's rate isn't a film's etch rate. The functionals' values are def2-TZVPD single points by PySCF 2.15.1, in SMD water unless another continuum is named, on B3LYP-D4's structures, which a learned potential proposed, and with B3LYP-D4's vibrations. Any CCSD(T) is Psi4 1.11's DLPNO, with MP2's correction to the basis limit and ωB97M-V's solvation. The separate reactants are the cluster alone, and the etchant with its waters, each at 1 mol/L but for water, which is pure. Every method's barrier is along the path whose top is the lowest found by ωB97M-V, though it may start from a minimum beside that path, and every method's highest free energy is on that same path, which needn't be the lowest by the other methods. These calculations missed their check against measurements. ωB97M-V's barriers are 13 kJ/mol (17%) off on average for molecules in water, and order 49 of 53 clearly different pairs rightly, but its differences are about as far off as the measured ones are large. Against films' etch rates it's 27 kJ/mol (30%) off for Si, Ge and their compounds, and 44 (54%) too low for metals' oxides. It orders only 24 of 35 clear pairs of films rightly, and wrongly makes nitride faster than silica in dilute HF, and Ge slower than Si in H₂O₂.", {"for": ["OH⁻", "H₃O⁺ (hydrolysis)"], "about": "Water's own path also runs in such a bath, so a barrier above water's doesn't mean that this etchant slows the step."}, {"for": ["H₃O⁺ (hydrolysis)"], "about": "H₃O⁺ has to stay beside the bond, and one of its own few waters attacks, so its barrier is probably higher than in a bath. "}], "members": [{"member": "water", "ωB97M-V": 48.0, "PBE0-D3(BJ)": 48.2, "r²SCAN-D4": 42.2, "LC-ωPBE-D3(BJ)": 48.3, "ωB97M-V in C-PCM": 54.8}, {"member": "OH⁻", "ωB97M-V": 32.2, "PBE0-D3(BJ)": 28.9, "r²SCAN-D4": 19.3, "LC-ωPBE-D3(BJ)": 36.6, "ωB97M-V in C-PCM": 25.7}, {"member": "H₃O⁺ (hydrolysis)", "PBE0-D3(BJ)": 68.4, "r²SCAN-D4": 61.1, "LC-ωPBE-D3(BJ)": 75.8, "ωB97M-V in C-PCM": 83.2}, {"member": "HF", "ωB97M-V": 33.9, "PBE0-D3(BJ)": 39.8, "r²SCAN-D4": 32.4, "LC-ωPBE-D3(BJ)": 42.4, "ωB97M-V in C-PCM": 45.6}, {"member": "F⁻", "ωB97M-V": 75.2, "PBE0-D3(BJ)": 66.5, "r²SCAN-D4": 57.0, "LC-ωPBE-D3(BJ)": 85.9, "ωB97M-V in C-PCM": 58.6}, {"member": "HF₂⁻", "ωB97M-V": 37.1, "PBE0-D3(BJ)": 37.5, "r²SCAN-D4": 29.7, "LC-ωPBE-D3(BJ)": 38.5, "ωB97M-V in C-PCM": 42.9}, {"member": "H₃PO₄", "ωB97M-V": 63.0, "PBE0-D3(BJ)": 60.8, "r²SCAN-D4": 55.9, "LC-ωPBE-D3(BJ)": 62.5, "ωB97M-V in C-PCM": 71.7}]}, {"quantity": "the free energy of the whole reaction with the neutral reagent, between separate molecules with no explicit water at 25 °C, in kJ/mol", "methods_and_checks": ["Each cluster is a free molecule, whose name gives the bond that breaks after a dash, or as atoms 1 and 2 of its SMILES, and one step's rate isn't a film's etch rate. The functionals' values are def2-TZVPD single points by PySCF 2.15.1, in SMD water unless another continuum is named, on B3LYP-D4's structures, which a learned potential proposed, and with B3LYP-D4's vibrations. Any CCSD(T) is Psi4 1.11's DLPNO, with MP2's correction to the basis limit and ωB97M-V's solvation. The separate reactants are the cluster alone, and the etchant with its waters, each at 1 mol/L but for water, which is pure.", "Against eight measured equilibria, ωB97M-V's net reactions are 28 kJ/mol (109%) too favourable for the four in which HF replaces a borate's OH, and 6 (47%) off on average for the rest.", {"for": ["HF"], "about": "Against the NBS tables (Wagman et al., J. Phys. Chem. Ref. Data 11, Suppl. 2, 1982), ωB97M-V in SMD hydrates a lone HF 14 kJ/mol (43%) too weakly, and a water 4 kJ/mol (16%) too strongly, which by itself makes the side with HF too high."}], "members": [{"member": "water", "ωB97M-V": 3.5, "PBE0-D3(BJ)": 3.8, "r²SCAN-D4": 2.5, "LC-ωPBE-D3(BJ)": 5.3, "CCSD(T)": 6.0, "ωB97M-V in C-PCM": 4.3}, {"member": "HF", "ωB97M-V": -25.3, "PBE0-D3(BJ)": -23.9, "r²SCAN-D4": -28.9, "LC-ωPBE-D3(BJ)": -22.0, "CCSD(T)": -24.2, "ωB97M-V in C-PCM": -21.9}, {"member": "H₃PO₄", "ωB97M-V": 17.0, "PBE0-D3(BJ)": 16.9, "r²SCAN-D4": 16.9, "LC-ωPBE-D3(BJ)": 16.7, "CCSD(T)": 17.7, "ωB97M-V in C-PCM": 18.8}], "agreement": {"margin": 4.0, "all methods": {"on_each_member's_sign": {"agree": 2, "disagree": 0, "too_close_to_tell": 1}, "on_each_pair's_order": {"agree": 3, "disagree": 0}}, "PBE0-D3(BJ) against ωB97M-V": {"on_each_member's_sign": {"agree": 2, "disagree": 0, "too_close_to_tell": 1}, "on_each_pair's_order": {"agree": 3, "disagree": 0}, "mean_difference": 0.533, "mean_absolute_difference_as_percent_of_the_mean_size": 3.9, "mean_absolute_difference_in_changes_between_members_as_percent_of_their_mean_size": 3.5}, "r²SCAN-D4 against ωB97M-V": {"on_each_member's_sign": {"agree": 2, "disagree": 0, "too_close_to_tell": 1}, "on_each_pair's_order": {"agree": 3, "disagree": 0}, "mean_difference": -1.57, "mean_absolute_difference_as_percent_of_the_mean_size": 10.3, "mean_absolute_difference_in_changes_between_members_as_percent_of_their_mean_size": 8.3}, "LC-ωPBE-D3(BJ) against ωB97M-V": {"on_each_member's_sign": {"agree": 2, "disagree": 0, "too_close_to_tell": 1}, "on_each_pair's_order": {"agree": 3, "disagree": 0}, "mean_difference": 1.6, "mean_absolute_difference_as_percent_of_the_mean_size": 11.8, "mean_absolute_difference_in_changes_between_members_as_percent_of_their_mean_size": 8.5}, "CCSD(T) against ωB97M-V": {"on_each_member's_sign": {"agree": 2, "disagree": 0, "too_close_to_tell": 1}, "on_each_pair's_order": {"agree": 3, "disagree": 0}, "mean_difference": 1.43, "mean_absolute_difference_as_percent_of_the_mean_size": 9.4, "mean_absolute_difference_in_changes_between_members_as_percent_of_their_mean_size": 4.3}, "ωB97M-V in C-PCM against ωB97M-V": {"on_each_member's_sign": {"agree": 2, "disagree": 0, "too_close_to_tell": 1}, "on_each_pair's_order": {"agree": 3, "disagree": 0}, "mean_difference": 2.0, "mean_absolute_difference_as_percent_of_the_mean_size": 13.1, "mean_absolute_difference_in_changes_between_members_as_percent_of_their_mean_size": 6.1}}}]}